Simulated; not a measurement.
{"formula": "NaDyS2", "space_group": "R-3m", "property": "dielectric response", "method": {"name": "r²SCAN perturbation theory, at 0 K", "program": "our DFT code", "known_error": "In our tests against measurements, in r²SCAN, electronic permittivities of main-group and closed-shell compounds were typically 4% too high (65 crystals), and static ones under 20 were 4% off (85, mostly measured at room temperature), but no tested crystal had 4f in the core without being an oxide."}, "notes": ["The indices and the reflectance, at normal incidence, hold well below the gap and above the vibrations, and the polarisability is by Clausius and Mossotti's relation. A single permittivity is a mean over directions, and the single index and the reflectance follow from the mean electronic permittivity. The principal indices are listed lowest first, and the birefringence is their spread.", "Tensors have x along a and y in the plane of a and b, and a Born tensor is that of the atom at its site's listed position, with a row for each direction of the field.", "The listed frequencies are harmonic, at Γ and transverse, with each degenerate set given once. Stability away from Γ wasn't calculated.", "The remaining notes are on the crystal's structure and ground state.", "Dy is calculated as trivalent, with its 4f electrons held in the core, so their moment and levels are left out. Its PAW file is pslibrary's, regenerated with an added f projector that was set by agreement with VASP.", "The gap in r²SCAN is usually too narrow, but the 4f levels that are left out, above all Pr's and Tb's, can really lie inside a wide gap, and make the real one narrower still."], "caution": "Some of these results are doubtful; see the notes after them.", "values": {"static_permittivity": 12.7, "electronic_permittivity": 4.81, "ionic_permittivity": 7.92, "refractive_index": 2.19, "principal_refractive_indices": [2.008, 2.279, 2.279], "birefringence": 0.271, "reflectance_below_the_gap": 0.14, "electronic_polarisability_Å3_per_formula_unit": 12.1, "static_permittivity_tensor": [[14.8, 0, 0], [0, 14.8, 0], [0, 0, 8.58]], "electronic_permittivity_tensor": [[5.19, 0, 0], [0, 5.19, 0], [0, 0, 4.03]], "born_charges_e": [{"site": "Na", "mean": 1.24, "tensor": [[1.06, 0, 0], [0, 1.06, 0], [0, 0, 1.59]]}, {"site": "Dy", "mean": 3.51, "tensor": [[4.25, 0, 0], [0, 4.25, 0], [0, 0, 2.04]]}, {"site": "S", "mean": -2.37, "tensor": [[-2.65, 0, 0], [0, -2.65, 0], [0, 0, -1.82]]}], "infrared_active_frequencies_cm-1": [120, 184, 186, 242], "permittivity_that_each_adds": [0.23, 1.07, 6.17, 0.44], "other_optical_frequencies_cm-1": [220, 281], "highest_polar_longitudinal_frequency_cm-1": 312}, "structure": {"cell": {"a": 3.969, "c": 19.847}, "sites": [["Na", "3a", 0, 0, 0], ["Dy", "3b", 0, 0, 0.5], ["S", "6c", 0, 0, 0.2427]], "relaxed_in": "r²SCAN", "starting_structure": "a calculated one from the Materials Project"}, "ground_state": {"method": "r²SCAN", "program": "our DFT code", "energy_above_hull_meV_per_atom": 0, "magnetic_order_without_4f_moments": "none"}, "notes_on_the_results": {"notes": ["The k-mesh may be coarse for the vibrations. It wasn't refined further, since a small error in their forces would change the static permittivity by under 4%.", "Of the 7.92 that the ions add to the mean permittivity, 6.17 comes from the vibration at 186 cm⁻¹ (kinetic energy 70% S, 16% Na and 14% Dy) and 1.07 from that at 184 cm⁻¹ (86% Na and 12% S). The lowest vibration that adds 0.1 or more is at 120 cm⁻¹ (75% Na and 21% Dy), and adds 0.23. The polar vibrations' mean frequency, weighted by what each adds and taken over inverse squares, is 184 cm⁻¹.", "The lowest optical vibration's kinetic energy is 75% Na and 21% Dy, and the highest one's 100% S.", "The structure's symmetry forbids piezoelectricity.", "The remaining notes are on the crystal's structure and ground state.", "Learned potentials relaxed some other structures of this formula and put them higher, and DFT didn't calculate them, so one may still be lower."]}, "run_times": {"this_property": ["Our DFT code, r²SCAN DFPT Γ-point phonons, permittivity and Born charges with their ground state (4 atoms, 108 k-points, 256-point k-mesh for the field's response in a reduced basis, 400-point k-mesh for the sum of the electric susceptibility): 2.3 min on 4 vCPUs (Intel Xeon)."]}}